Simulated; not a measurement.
{"material": "LaC₂ on 4H-SiC(000-1)", "family": "contacts to silicon carbide", "design": {"semiconductor": "4H-SiC", "face": "(000-1)", "contact": "LaC2"}, "name": "LaC₂ on 4H-SiC(000-1)", "semiconductor": "4H-SiC", "semiconductor_face": "(000-1)", "contact": "LaC2", "contact_structure": "relaxed from COD 4124622", "contact_space_group": "I4/mmm", "spin": "none, so any magnetic order is left out", "terminating_element": null, "segregated_element": null, "method": "Periodic cells of alternating semiconductor and contact, each with two interfaces and its own orientation of the contact, which takes the strain. The learned potential PET-MAD chose each cell's endings and arrangement. Our DFT code then relaxed all but the semiconductor's middle in r²SCAN (PAW, 480 eV). A barrier joins r²SCAN's Fermi level to the bulk's HSE06 band edges through the electrostatic potential in that middle, with spin–orbit coupling in the valence edge. It is the named face's, and the interface energy is the mean of that face's and the opposite one's. The interface energy is against the bulk semiconductor and the strained contact, whose strain energy is the learned potential's, at the chemical potentials given, which are in the middle of any range that is left free, and against the pure element for any added atoms. That with no reservoir has each cell at the potentials that favour it least, of those that the two crystals allow. A relaxation has settled once its forces are under 0.12 eV/Å and the next step promises under 0.03 eV, or once they are under 0.35 eV/Å and two steps have gained under 0.03 eV.", "check_against_measurements": {"summary": "This method failed its comparison with measurements on such contacts. Against 8 published barriers of cleanly laid or reacted contacts on bare 6H-SiC, it was 0.39 eV off (root mean square), and 0.18 eV too high on average. Seven more, on oxygen-covered 3C-SiC, were 0.71 eV too low. Over all 15, the difference between two contacts was 0.51 eV off, which is worse than the 0.41 eV of predicting none, and had the right sign in only 12 of 23 pairs that differ by 0.2 eV or more. Most compounds, and interface energies, are unchecked. The calculated gaps are 0.11 to 0.14 eV under the measured ones in Hara's thesis (Kyoto University). So these values are this method's, and aren't known to be a real contact's.", "properties": {}}, "notes": ["on this polar face the barrier is rough, as the potential's slope in the semiconductor's middle is followed in a straight line to the face", "every interface is clean and at 0 K; the search lets the outer 3 to 4 Å of each crystal mix, which for a reactive metal can take up most or all of the contact, as that may be only 11 Å thick", "the search is short and can miss the lowest arrangement, and the barriers have no image lowering or band bending", "the k-mesh is shifted to leave out the zone's centre, so states at a band's very edge aren't sampled; a negative barrier means that the Fermi level lies in the band, and its size is rough", "VASP supplied the band edges' small steps from the k-mesh to the true extrema, and the spin–orbit shift", "the search could add or remove outer atoms, so the element that meets the contact needn't be the one that usually ends this face"], "electron_barrier_eV": 2.04, "hole_barrier_eV": 1.09, "hse06_band_gap_eV": 3.14, "interface_energy_J_per_m2": 1.89, "interface_energy_with_no_reservoir_J_per_m2": 2.07, "values_are": "means over the cells", "cells_without_a_result": 0, "barrier_standard_error_eV": 0.34, "barrier_standard_error_is": "from these cells' scatter", "chemical_potentials_against_the_elements_eV": {"Si": -0.41, "C": -0.3, "La": -0.6}, "cells": [{"contact_face": "(001)", "contact_strains_percent": [-1.0, -4.7], "area_angstrom2": 73.7, "formula": "C121La20Si81", "electron_barrier_eV": 1.37, "hole_barrier_eV": 1.77, "interface_energy_J_per_m2": 1.8, "rough_electron_barrier_at_the_opposite_face_eV": 1.2, "k_mesh": [6, 2, 1], "largest_force_eV_per_angstrom": 0.107, "relaxation_settled": true, "thickest_mixed_layer_angstrom": 0.0, "contact_atoms": 60, "contact_atoms_over_3.6_angstrom_from_the_semiconductors": 31, "structure_from_the_learned_potential": {"lattice_angstrom": [[4.614, 2.664, 0.0], [-9.227, 10.655, 0.0], [1.022, -3.606, 35.823]], "species": ["C", "C", "C", "C", "C", "La", "La", "La", "La", "La", "C", "C", "C", "C", "C", "Si", "Si", "Si", "Si", "Si", "Si", "Si", "Si", "Si", "C", "C", "C", "C", "C", "C", "C", "C", "C", "Si", "Si", "Si", "Si", "Si", "Si", "Si", "Si", "Si", "C", "C", "C", "C", "C", "C", "C", "C", "C", "Si", "Si", "Si", "Si", "Si", "Si", "Si", "Si", "Si", "C", "C", "C", "C", "C", "C", "C", "C", "C", "Si", "Si", "Si", "Si", "Si", "Si", "Si", "Si", "Si", "C", "C", "C", "C", "C", "C", "C", "C", "C", "Si", "Si", "Si", "Si", "Si", "Si", "Si", "Si", "Si", "C", "C", "C", "C", "C", "C", "C", "C", "C", "Si", "Si", "Si", "Si", "Si", "Si", "Si", "Si", "Si", "C", "C", "C", "C", "C", "C", "C", "C", "C", "Si", "Si", "Si", "Si", "Si", "Si", "Si", "Si", "Si", "C", "C", "C", "C", "C", "C", "C", "C", "C", "Si", "Si", "Si", "Si", "Si", "Si", "Si", "Si", "Si", "C", "C", "C", "C", "C", "C", "C", "C", "C", "Si", "Si", "Si", "Si", "Si", "Si", "Si", "Si", "Si", "C", "C", "C", "C", "C", "C", "C", "C", "C", "C", "C", "C", "C", "La", "La", "La", "La", "La", "C", "C", "C", "C", "C", "C", "C", "C", "C", "C", "C", "La", "La", "La", "La", "La", "C", "C", "C", "C", "C", "C", "C", "C", "C", "C", "La", "La", "La", "La", "La", "C", "C", "C", "C", "C"], "cartesian_positions_angstrom": [[-0.145, 5.284, -13.717], [-6.525, 11.042, -13.573], [-2.935, 10.172, -13.591], [-1.085, 1.684, -13.582], [-3.697, 6.268, -13.593], [1.258, 2.934, -13.244], [-1.455, 7.689, -13.355], [-2.458, 3.945, -13.35], [-5.13, 8.652, -13.268], [-4.33, 12.572, -13.257], [-0.18, 5.282, -12.397], [-2.969, 10.263, -12.289], [-6.471, 10.98, -12.27], [-1.124, 1.828, -12.269], [-3.596, 6.179, -12.275], [-0.046, 5.314, -10.528], [-3.155, 5.473, -10.49], [-1.463, 2.531, -10.481], [-6.205, 10.706, -10.413], [-3.063, 10.59, -10.422], [0.016, 0.043, -10.312], [-4.579, 7.98, -10.329], [1.603, 2.654, -10.286], [-1.519, 8.042, -10.327], [-3.062, 3.564, -10.037], [-4.607, 11.517, -9.829], [-6.174, 8.901, -9.835], [-1.55, 6.214, -9.828], [-0.007, 3.55, -9.835], [-7.676, 11.547, -9.664], [-3.069, 8.887, -9.69], [3.098, 3.548, -9.64], [-4.618, 6.236, -9.656], [-3.074, 3.558, -7.975], [-0.006, 3.556, -7.908], [-1.542, 6.213, -7.91], [-4.612, 11.536, -7.885], [-6.157, 8.885, -7.889], [-7.683, 11.545, -7.809], [-3.073, 8.883, -7.828], [3.086, 3.559, -7.803], [-4.608, 6.221, -7.816], [-1.552, 4.435, -7.305], [1.523, 4.462, -7.288], [0.008, 7.084, -7.29], [-7.693, 9.755, -7.249], [-4.625, 9.769, -7.254], [-6.135, 12.427, -7.226], [-6.151, 7.119, -7.234], [0.009, 1.799, -7.228], [-3.058, 7.102, -7.235], [0.003, 1.79, -5.339], [-7.69, 9.761, -5.346], [-6.144, 12.43, -5.337], [-6.15, 7.111, -5.341], [-4.619, 9.769, -5.349], [0.005, 7.092, -5.369], [-3.066, 7.102, -5.344], [1.529, 4.454, -5.368], [-1.544, 4.438, -5.377], [1.538, 0.888, -4.722], [-6.152, 8.882, -4.717], [-4.611, 11.541, -4.716], [-4.611, 6.209, -4.732], [-3.077, 8.881, -4.724], [-3.074, 3.555, -4.731], [-1.531, 6.209, -4.732], [3.07, 3.559, -4.73], [-0.002, 3.564, -4.73], [1.538, 0.888, -2.832], [-6.152, 8.879, -2.832], [-4.614, 11.543, -2.832], [-4.614, 6.215, -2.832], [-3.076, 8.879, -2.832], [-3.076, 3.552, -2.832], [-1.538, 6.215, -2.832], [3.076, 3.552, -2.832], [0.0, 3.552, -2.832], [-6.152, 10.655, -2.209], [-4.614, 7.991, -2.209], [-3.076, 10.655, -2.209], [-3.076, 5.327, -2.209], [-1.538, 7.991, -2.209], [-1.538, 2.664, -2.209], [0.0, 5.327, -2.209], [0.0, 0.0, -2.209], [1.538, 2.664, -2.209], [-6.152, 10.655, -0.315], [-4.614, 7.991, -0.315], [-3.076, 10.655, -0.315], [-3.076, 5.327, -0.315], [-1.538, 7.991, -0.315], [-1.538, 2.664, -0.315], [0.0, 5.327, -0.315], [0.0, 0.0, -0.315], [1.538, 2.664, -0.315], [1.538, 0.888, 0.315], [-6.152, 8.879, 0.315], [-4.614, 11.543, 0.315], [-4.614, 6.215, 0.315], [-3.076, 8.879, 0.315], [-3.076, 3.552, 0.315], [-1.538, 6.215, 0.315], [3.076, 3.552, 0.315], [0.0, 3.552, 0.315], [1.538, 0.888, 2.203], [-6.152, 8.879, 2.203], [-4.614, 11.543, 2.203], [-4.614, 6.215, 2.203], [-3.076, 8.879, 2.203], [-3.076, 3.552, 2.203], [-1.538, 6.215, 2.203], [3.076, 3.552, 2.203], [0.0, 3.552, 2.203], [0.0, 1.776, 2.826], [-7.69, 9.767, 2.826], [-6.152, 12.431, 2.826], [-6.152, 7.103, 2.826], [-4.614, 9.767, 2.826], [0.0, 7.103, 2.826], [-3.076, 7.103, 2.826], [1.538, 4.44, 2.826], [-1.538, 4.44, 2.826], [0.002, 1.771, 4.719], [-7.69, 9.764, 4.728], [-6.148, 12.425, 4.725], [-6.156, 7.106, 4.722], [-4.616, 9.769, 4.726], [-0.0, 7.104, 4.718], [-3.078, 7.106, 4.719], [1.54, 4.437, 4.717], [-1.538, 4.441, 4.717], [1.538, 0.888, 5.358], [-6.15, 8.876, 5.363], [-4.612, 11.542, 5.366], [-4.618, 6.217, 5.351], [-3.079, 8.879, 5.36], [-3.074, 3.549, 5.345], [-1.54, 6.219, 5.348], [3.076, 3.548, 5.354], [0.001, 3.548, 5.345], [0.0, 3.554, 7.222], [-4.613, 6.213, 7.231], [-3.078, 8.888, 7.245], [3.086, 3.542, 7.236], [-1.548, 6.213, 7.231], [1.531, 6.21, 7.227], [-6.155, 8.878, 7.256], [-7.688, 11.534, 7.249], [-4.615, 11.537, 7.267], [-0.009, 5.32, 7.841], [-3.086, 5.323, 7.846], [-1.529, 2.653, 7.851], [-1.543, 8.003, 7.867], [-3.067, 10.644, 7.89], [-0.0, 0.006, 7.881], [-6.155, 10.649, 7.87], [-4.606, 7.974, 7.889], [1.529, 2.674, 7.874], [-1.609, 2.684, 9.712], [-1.555, 7.917, 9.734], [-0.011, 5.413, 9.723], [-3.008, 5.274, 9.731], [-4.674, 8.017, 9.764], [1.539, 2.596, 9.742], [-3.059, 10.745, 9.8], [-9.139, 10.615, 9.786], [-6.136, 10.658, 9.791], [1.53, 6.202, 10.332], [-1.55, 6.207, 10.342], [-4.602, 11.546, 10.36], [-6.125, 8.896, 10.444], [1.57, 0.898, 10.432], [3.078, 3.549, 10.411], [-3.081, 8.875, 10.454], [-0.043, 3.569, 10.443], [-4.618, 6.166, 10.462], [-0.304, 3.896, 11.788], [-4.476, 5.788, 11.816], [2.982, 3.384, 11.811], [-3.269, 8.881, 11.855], [-5.162, 11.167, 12.806], [-5.874, 7.791, 12.951], [0.746, 1.716, 12.864], [1.703, 5.646, 12.887], [-1.947, 6.622, 12.91], [-0.542, 4.22, 13.009], [-4.308, 5.392, 13.026], [2.921, 3.201, 13.078], [-3.437, 8.934, 13.131], [-7.36, 9.856, 13.569], [-8.413, 10.23, 14.195], [-1.887, 6.526, 15.486], [1.818, 5.543, 15.471], [-4.842, 11.104, 15.538], [-5.677, 7.594, 15.521], [0.939, 1.939, 15.491], [-3.321, 8.867, 16.134], [-4.22, 5.233, 16.132], [3.342, 3.023, 15.946], [-7.014, 9.914, 16.333], [-0.482, 4.182, 16.083], [-1.882, 6.517, 16.782], [1.856, 5.463, 16.754], [-4.657, 11.256, 16.801], [-5.617, 7.548, 16.814], [0.969, 1.752, 16.758], [-3.281, 8.886, 18.722], [-4.168, 5.157, 18.703], [3.246, 3.035, 18.612], [-6.949, 9.954, 18.824], [-0.459, 4.119, 18.632], [-4.623, 11.287, 19.486], [-5.552, 7.526, 19.461], [1.86, 5.428, 19.386], [0.921, 1.691, 19.417], [-1.867, 6.507, 19.419], [-3.273, 8.929, 20.014], [-4.127, 5.106, 19.995], [3.214, 3.025, 19.901], [-6.884, 9.915, 20.108], [-0.46, 4.13, 19.923]]}, "structure_relaxed_in_r2scan": {"lattice_angstrom": [[4.614, 2.664, 0.0], [-9.227, 10.655, 0.0], [1.068, -3.586, 35.841]], "species": ["C", "C", "C", "C", "C", "La", "La", "La", "La", "La", "C", "C", "C", "C", "C", "Si", "Si", "Si", "Si", "Si", "Si", "Si", "Si", "Si", "C", "C", "C", "C", "C", "C", "C", "C", "C", "Si", "Si", "Si", "Si", "Si", "Si", "Si", "Si", "Si", "C", "C", "C", "C", "C", "C", "C", "C", "C", "Si", "Si", "Si", "Si", "Si", "Si", "Si", "Si", "Si", "C", "C", "C", "C", "C", "C", "C", "C", "C", "Si", "Si", "Si", "Si", "Si", "Si", "Si", "Si", "Si", "C", "C", "C", "C", "C", "C", "C", "C", "C", "Si", "Si", "Si", "Si", "Si", "Si", "Si", "Si", "Si", "C", "C", "C", "C", "C", "C", "C", "C", "C", "Si", "Si", "Si", "Si", "Si", "Si", "Si", "Si", "Si", "C", "C", "C", "C", "C", "C", "C", "C", "C", "Si", "Si", "Si", "Si", "Si", "Si", "Si", "Si", "Si", "C", "C", "C", "C", "C", "C", "C", "C", "C", "Si", "Si", "Si", "Si", "Si", "Si", "Si", "Si", "Si", "C", "C", "C", "C", "C", "C", "C", "C", "C", "Si", "Si", "Si", "Si", "Si", "Si", "Si", "Si", "Si", "C", "C", "C", "C", "C", "C", "C", "C", "C", "C", "C", "C", "C", "La", "La", "La", "La", "La", "C", "C", "C", "C", "C", "C", "C", "C", "C", "C", "C", "La", "La", "La", "La", "La", "C", "C", "C", "C", "C", "C", "C", "C", "C", "C", "La", "La", "La", "La", "La", "C", "C", "C", "C", "C"], "cartesian_positions_angstrom": [[-0.191, 5.31, -13.735], [-6.582, 11.04, -13.582], [-2.96, 10.15, -13.625], [-1.139, 1.64, -13.535], [-3.737, 6.329, -13.543], [1.156, 2.976, -13.229], [-1.465, 7.712, -13.428], [-2.51, 3.978, -13.376], [-5.183, 8.663, -13.27], [-4.388, 12.547, -13.251], [-0.191, 5.317, -12.404], [-2.992, 10.256, -12.322], [-6.52, 10.986, -12.279], [-1.16, 1.796, -12.224], [-3.626, 6.287, -12.22], [-0.054, 5.317, -10.532], [-3.148, 5.463, -10.446], [-1.478, 2.535, -10.447], [-6.215, 10.708, -10.432], [-3.069, 10.578, -10.454], [-0.001, 0.082, -10.334], [-4.553, 7.919, -10.352], [1.632, 2.647, -10.298], [-1.507, 8.034, -10.374], [-3.069, 3.56, -10.006], [-4.608, 11.532, -9.864], [-6.157, 8.883, -9.884], [-1.546, 6.211, -9.804], [0.002, 3.543, -9.841], [-7.676, 11.542, -9.661], [-3.072, 8.874, -9.714], [3.1, 3.557, -9.607], [-4.616, 6.214, -9.626], [-3.074, 3.553, -7.956], [-0.002, 3.552, -7.908], [-1.54, 6.208, -7.902], [-4.611, 11.537, -7.903], [-6.152, 8.876, -7.91], [-7.682, 11.542, -7.814], [-3.074, 8.874, -7.85], [3.087, 3.557, -7.787], [-4.611, 6.213, -7.805], [-1.549, 4.429, -7.289], [1.524, 4.455, -7.269], [0.008, 7.08, -7.268], [-7.69, 9.75, -7.258], [-4.624, 9.765, -7.266], [-6.131, 12.423, -7.222], [-6.156, 7.115, -7.238], [0.015, 1.796, -7.22], [-3.059, 7.101, -7.229], [0.009, 1.788, -5.339], [-7.688, 9.755, -5.354], [-6.139, 12.425, -5.337], [-6.152, 7.11, -5.346], [-4.62, 9.767, -5.359], [0.005, 7.088, -5.362], [-3.065, 7.102, -5.345], [1.529, 4.451, -5.36], [-1.543, 4.433, -5.372], [1.542, 0.882, -4.722], [-6.15, 8.88, -4.718], [-4.608, 11.538, -4.716], [-4.612, 6.209, -4.73], [-3.078, 8.881, -4.724], [-3.073, 3.552, -4.724], [-1.533, 6.207, -4.726], [3.074, 3.557, -4.728], [-0.002, 3.559, -4.723], [1.538, 0.888, -2.832], [-6.152, 8.879, -2.832], [-4.614, 11.543, -2.832], [-4.614, 6.215, -2.832], [-3.076, 8.879, -2.832], [-3.076, 3.552, -2.832], [-1.538, 6.215, -2.832], [3.076, 3.552, -2.832], [0.0, 3.552, -2.832], [-6.152, 10.655, -2.209], [-4.614, 7.991, -2.209], [-3.076, 10.655, -2.209], [-3.076, 5.327, -2.209], [-1.538, 7.991, -2.209], [-1.538, 2.664, -2.209], [0.0, 5.327, -2.209], [0.0, 0.0, -2.209], [1.538, 2.664, -2.209], [-6.152, 10.655, -0.315], [-4.614, 7.991, -0.315], [-3.076, 10.655, -0.315], [-3.076, 5.327, -0.315], [-1.538, 7.991, -0.315], [-1.538, 2.664, -0.315], [0.0, 5.327, -0.315], [0.0, 0.0, -0.315], [1.538, 2.664, -0.315], [1.538, 0.888, 0.315], [-6.152, 8.879, 0.315], [-4.614, 11.543, 0.315], [-4.614, 6.215, 0.315], [-3.076, 8.879, 0.315], [-3.076, 3.552, 0.315], [-1.538, 6.215, 0.315], [3.076, 3.552, 0.315], [0.0, 3.552, 0.315], [1.538, 0.888, 2.203], [-6.152, 8.879, 2.203], [-4.614, 11.543, 2.203], [-4.614, 6.215, 2.203], [-3.076, 8.879, 2.203], [-3.076, 3.552, 2.203], [-1.538, 6.215, 2.203], [3.076, 3.552, 2.203], [0.0, 3.552, 2.203], [0.0, 1.776, 2.826], [-7.69, 9.767, 2.826], [-6.152, 12.431, 2.826], [-6.152, 7.103, 2.826], [-4.614, 9.767, 2.826], [0.0, 7.103, 2.826], [-3.076, 7.103, 2.826], [1.538, 4.44, 2.826], [-1.538, 4.44, 2.826], [0.001, 1.771, 4.719], [-7.693, 9.764, 4.729], [-6.151, 12.425, 4.724], [-6.157, 7.108, 4.72], [-4.618, 9.769, 4.725], [-0.003, 7.104, 4.716], [-3.082, 7.107, 4.717], [1.538, 4.435, 4.716], [-1.54, 4.44, 4.716], [1.536, 0.889, 5.358], [-6.152, 8.877, 5.361], [-4.615, 11.541, 5.365], [-4.62, 6.216, 5.346], [-3.081, 8.88, 5.354], [-3.076, 3.548, 5.342], [-1.543, 6.22, 5.344], [3.073, 3.548, 5.352], [-0.003, 3.548, 5.342], [-0.001, 3.556, 7.22], [-4.613, 6.216, 7.226], [-3.081, 8.891, 7.241], [3.083, 3.543, 7.236], [-1.55, 6.214, 7.226], [1.528, 6.21, 7.224], [-6.161, 8.883, 7.257], [-7.691, 11.531, 7.253], [-4.624, 11.535, 7.268], [-0.012, 5.321, 7.837], [-3.088, 5.324, 7.839], [-1.531, 2.655, 7.845], [-1.544, 8.006, 7.854], [-3.074, 10.646, 7.883], [-0.008, 0.006, 7.878], [-6.161, 10.651, 7.88], [-4.607, 7.976, 7.878], [1.525, 2.678, 7.87], [-1.617, 2.689, 9.713], [-1.559, 7.916, 9.725], [-0.012, 5.425, 9.724], [-3.003, 5.275, 9.728], [-4.683, 8.017, 9.758], [1.529, 2.596, 9.746], [-3.068, 10.745, 9.799], [-9.15, 10.615, 9.791], [-6.148, 10.654, 9.818], [1.527, 6.207, 10.335], [-1.553, 6.214, 10.344], [-4.609, 11.547, 10.377], [-6.133, 8.879, 10.439], [1.546, 0.906, 10.431], [3.066, 3.549, 10.399], [-3.088, 8.874, 10.416], [-0.054, 3.586, 10.422], [-4.614, 6.163, 10.422], [-0.316, 3.922, 11.773], [-4.473, 5.786, 11.78], [3.005, 3.377, 11.804], [-3.246, 8.905, 11.82], [-5.084, 11.241, 12.87], [-5.826, 7.811, 13.041], [0.748, 1.774, 12.921], [1.719, 5.642, 12.936], [-1.935, 6.615, 12.969], [-0.539, 4.225, 13.004], [-4.31, 5.392, 12.987], [2.981, 3.156, 13.067], [-3.4, 8.962, 13.091], [-7.246, 9.898, 13.572], [-8.283, 10.272, 14.223], [-1.905, 6.554, 15.515], [1.826, 5.519, 15.481], [-4.816, 11.116, 15.592], [-5.661, 7.574, 15.577], [0.899, 1.974, 15.516], [-3.307, 8.857, 16.154], [-4.207, 5.217, 16.126], [3.309, 3.062, 15.93], [-7.021, 9.921, 16.404], [-0.49, 4.208, 16.031], [-1.882, 6.532, 16.818], [1.873, 5.465, 16.777], [-4.671, 11.204, 16.868], [-5.611, 7.553, 16.876], [0.99, 1.765, 16.781], [-3.264, 8.882, 18.75], [-4.145, 5.146, 18.717], [3.289, 3.026, 18.623], [-6.943, 9.934, 18.889], [-0.442, 4.128, 18.588], [-4.629, 11.277, 19.556], [-5.548, 7.526, 19.503], [1.888, 5.416, 19.364], [0.943, 1.693, 19.463], [-1.856, 6.51, 19.432], [-3.272, 8.938, 20.038], [-4.108, 5.096, 20.005], [3.246, 3.03, 19.912], [-6.907, 9.906, 20.172], [-0.449, 4.114, 19.874]]}}, {"contact_face": "(112)", "contact_strains_percent": [6.9, -4.7], "area_angstrom2": 49.2, "formula": "C81La15Si55", "electron_barrier_eV": 2.34, "hole_barrier_eV": 0.8, "interface_energy_J_per_m2": 1.86, "rough_electron_barrier_at_the_opposite_face_eV": 1.35, "k_mesh": [6, 4, 1], "largest_force_eV_per_angstrom": 0.087, "relaxation_settled": true, "thickest_mixed_layer_angstrom": 0.0, "contact_atoms": 42, "contact_atoms_over_3.6_angstrom_from_the_semiconductors": 29, "structure_from_the_learned_potential": {"lattice_angstrom": [[4.614, 2.664, 0.0], [-4.614, 7.991, 0.0], [-1.756, 3.519, 38.521]], "species": ["C", "C", "La", "La", "C", "C", "C", "La", "La", "C", "Si", "C", "Si", "Si", "Si", "Si", "Si", "Si", "C", "C", "C", "C", "C", "C", "Si", "Si", "Si", "Si", "Si", "Si", "C", "C", "C", "C", "C", "C", "Si", "Si", "Si", "Si", "Si", "Si", "C", "C", "C", "C", "C", "C", "Si", "Si", "Si", "Si", "Si", "Si", "C", "C", "C", "C", "C", "C", "Si", "Si", "Si", "Si", "Si", "Si", "C", "C", "C", "C", "C", "C", "Si", "Si", "Si", "Si", "Si", "Si", "C", "C", "C", "C", "C", "C", "Si", "Si", "Si", "Si", "Si", "Si", "C", "C", "C", "C", "C", "C", "Si", "Si", "Si", "Si", "Si", "Si", "C", "C", "C", "C", "C", "C", "Si", "Si", "Si", "Si", "Si", "Si", "C", "C", "C", "C", "C", "C", "C", "La", "La", "La", "C", "C", "C", "C", "C", "C", "La", "La", "C", "C", "La", "La", "C", "C", "C", "C", "C", "La", "La", "C", "C", "C", "C", "La", "La", "C", "C"], "cartesian_positions_angstrom": [[0.116, 4.559, -15.466], [-2.206, 8.531, -15.52], [-0.093, 10.178, -15.264], [2.194, 6.28, -14.897], [-0.393, 5.455, -14.671], [1.826, 1.446, -14.81], [1.008, 8.438, -13.459], [-1.383, 7.248, -13.222], [0.735, 3.305, -13.107], [3.036, 4.95, -12.406], [3.693, 3.202, -12.471], [1.281, 8.117, -12.262], [3.046, 5.27, -10.551], [-0.023, 5.338, -10.518], [1.503, 7.997, -10.393], [-1.546, 8.001, -10.332], [4.583, 2.709, -10.321], [1.639, 2.633, -10.299], [0.002, 3.528, -9.9], [1.533, 6.214, -9.855], [-1.555, 6.192, -9.788], [0.002, 8.904, -9.741], [-3.073, 8.868, -9.69], [3.082, 3.597, -9.647], [0.001, 3.547, -7.935], [1.535, 6.208, -7.932], [-1.539, 6.208, -7.887], [0.002, 8.889, -7.85], [-3.071, 8.881, -7.818], [3.077, 3.574, -7.811], [-1.539, 4.426, -7.293], [0.002, 7.098, -7.279], [1.513, 4.451, -7.263], [-3.067, 7.098, -7.236], [0.007, 1.796, -7.231], [-1.532, 9.774, -7.224], [-1.534, 9.769, -5.336], [0.002, 1.789, -5.342], [0.002, 7.1, -5.366], [-3.071, 7.1, -5.344], [1.525, 4.447, -5.36], [-1.538, 4.434, -5.374], [0.002, 8.875, -4.721], [1.538, 0.888, -4.717], [1.538, 6.219, -4.73], [-1.533, 6.21, -4.73], [3.071, 3.56, -4.725], [-0.004, 3.559, -4.72], [0.0, 8.879, -2.832], [1.538, 0.888, -2.832], [1.538, 6.215, -2.832], [-1.538, 6.215, -2.832], [3.076, 3.552, -2.832], [0.0, 3.552, -2.832], [-3.076, 5.327, -2.209], [-1.538, 7.991, -2.209], [-1.538, 2.664, -2.209], [0.0, 5.327, -2.209], [0.0, 0.0, -2.209], [1.538, 2.664, -2.209], [-3.076, 5.327, -0.315], [-1.538, 7.991, -0.315], [-1.538, 2.664, -0.315], [0.0, 5.327, -0.315], [0.0, 0.0, -0.315], [1.538, 2.664, -0.315], [0.0, 8.879, 0.315], [1.538, 0.888, 0.315], [1.538, 6.215, 0.315], [-1.538, 6.215, 0.315], [3.076, 3.552, 0.315], [0.0, 3.552, 0.315], [0.0, 8.879, 2.203], [1.538, 0.888, 2.203], [1.538, 6.215, 2.203], [-1.538, 6.215, 2.203], [3.076, 3.552, 2.203], [0.0, 3.552, 2.203], [-1.538, 9.767, 2.826], [0.0, 1.776, 2.826], [0.0, 7.103, 2.826], [-3.076, 7.103, 2.826], [1.538, 4.44, 2.826], [-1.538, 4.44, 2.826], [-1.544, 9.769, 4.73], [-0.002, 1.773, 4.734], [0.003, 7.106, 4.722], [-3.078, 7.109, 4.726], [1.538, 4.432, 4.728], [-1.532, 4.437, 4.724], [-0.004, 8.885, 5.345], [1.533, 0.89, 5.368], [1.543, 6.208, 5.339], [-1.536, 6.217, 5.336], [3.074, 3.551, 5.368], [0.0, 3.545, 5.366], [1.545, 6.194, 7.226], [-1.534, 6.222, 7.223], [-0.019, 8.89, 7.239], [0.004, 3.541, 7.272], [3.082, 3.55, 7.276], [1.535, 0.888, 7.28], [1.529, 7.98, 7.783], [0.001, 5.328, 7.829], [-1.538, 7.985, 7.85], [1.552, 2.671, 7.904], [3.072, 5.322, 7.903], [4.609, 2.662, 7.903], [1.497, 7.958, 9.639], [-0.032, 5.352, 9.726], [-1.53, 7.965, 9.776], [1.516, 2.632, 9.826], [-1.538, 2.72, 9.841], [0.049, 10.622, 9.842], [-1.577, 6.178, 10.317], [0.004, 3.582, 10.383], [-3.043, 8.863, 10.394], [1.503, 6.228, 10.422], [0.0, 8.838, 10.404], [3.098, 3.58, 10.513], [3.29, 3.576, 12.038], [-2.922, 5.594, 12.365], [0.884, 4.548, 12.447], [-2.018, 8.982, 12.778], [4.281, 3.013, 12.744], [-0.125, 6.853, 13.761], [-4.289, 7.653, 13.647], [-1.195, 6.423, 14.305], [1.503, 2.621, 14.524], [0.935, 3.549, 15.222], [3.574, 4.358, 15.051], [1.044, 8.888, 15.618], [2.384, 6.298, 16.698], [-0.176, 10.615, 16.965], [1.895, 1.81, 17.342], [-0.138, 5.3, 16.78], [1.817, 7.048, 17.569], [3.993, 3.529, 17.774], [-1.823, 7.275, 17.264], [0.896, 3.587, 18.962], [-1.613, 7.703, 18.494], [0.749, 9.227, 19.275], [2.98, 5.315, 19.375], [0.351, 4.546, 19.613], [-1.717, 8.28, 19.686], [4.369, 2.992, 20.977], [1.916, 7.187, 21.052], [-0.671, 6.351, 21.392], [1.816, 2.08, 21.384], [3.826, 3.907, 21.692], [1.437, 8.032, 21.894]]}, "structure_relaxed_in_r2scan": {"lattice_angstrom": [[4.614, 2.664, 0.0], [-4.614, 7.991, 0.0], [-1.509, 3.808, 38.589]], "species": ["C", "C", "La", "La", "C", "C", "C", "La", "La", "C", "Si", "C", "Si", "Si", "Si", "Si", "Si", "Si", "C", "C", "C", "C", "C", "C", "Si", "Si", "Si", "Si", "Si", "Si", "C", "C", "C", "C", "C", "C", "Si", "Si", "Si", "Si", "Si", "Si", "C", "C", "C", "C", "C", "C", "Si", "Si", "Si", "Si", "Si", "Si", "C", "C", "C", "C", "C", "C", "Si", "Si", "Si", "Si", "Si", "Si", "C", "C", "C", "C", "C", "C", "Si", "Si", "Si", "Si", "Si", "Si", "C", "C", "C", "C", "C", "C", "Si", "Si", "Si", "Si", "Si", "Si", "C", "C", "C", "C", "C", "C", "Si", "Si", "Si", "Si", "Si", "Si", "C", "C", "C", "C", "C", "C", "Si", "Si", "Si", "Si", "Si", "Si", "C", "C", "C", "C", "C", "C", "C", "La", "La", "La", "C", "C", "C", "C", "C", "C", "La", "La", "C", "C", "La", "La", "C", "C", "C", "C", "C", "La", "La", "C", "C", "C", "C", "La", "La", "C", "C"], "cartesian_positions_angstrom": [[-0.154, 4.211, -15.377], [-2.459, 8.129, -15.566], [-0.344, 9.778, -15.211], [1.952, 5.882, -14.681], [-0.632, 5.103, -14.568], [1.607, 1.018, -14.788], [0.706, 8.135, -13.428], [-1.681, 6.903, -13.044], [0.549, 2.825, -13.082], [2.856, 4.819, -12.352], [3.382, 2.973, -12.377], [0.898, 7.861, -12.192], [3.01, 5.268, -10.523], [-0.012, 5.35, -10.535], [1.448, 7.965, -10.386], [-1.509, 8.025, -10.327], [4.586, 2.705, -10.323], [1.681, 2.651, -10.317], [0.015, 3.527, -9.951], [1.524, 6.204, -9.807], [-1.572, 6.192, -9.843], [0.003, 8.917, -9.696], [-3.066, 8.881, -9.73], [3.094, 3.61, -9.618], [0.007, 3.548, -7.942], [1.53, 6.21, -7.915], [-1.544, 6.211, -7.91], [0.001, 8.896, -7.831], [-3.068, 8.886, -7.834], [3.079, 3.578, -7.796], [-1.535, 4.431, -7.301], [-0.006, 7.1, -7.274], [1.514, 4.451, -7.258], [-3.062, 7.105, -7.238], [0.013, 1.798, -7.232], [-1.535, 9.779, -7.217], [-1.536, 9.77, -5.334], [0.007, 1.792, -5.342], [-0.001, 7.101, -5.365], [-3.067, 7.104, -5.345], [1.524, 4.447, -5.358], [-1.534, 4.438, -5.375], [0.004, 8.878, -4.724], [1.538, 0.89, -4.716], [1.54, 6.222, -4.736], [-1.533, 6.211, -4.73], [3.074, 3.562, -4.727], [-0.003, 3.56, -4.721], [0.0, 8.879, -2.832], [1.538, 0.888, -2.832], [1.538, 6.215, -2.832], [-1.538, 6.215, -2.832], [3.076, 3.552, -2.832], [0.0, 3.552, -2.832], [-3.076, 5.327, -2.209], [-1.538, 7.991, -2.209], [-1.538, 2.664, -2.209], [0.0, 5.327, -2.209], [0.0, 0.0, -2.209], [1.538, 2.664, -2.209], [-3.076, 5.327, -0.315], [-1.538, 7.991, -0.315], [-1.538, 2.664, -0.315], [0.0, 5.327, -0.315], [0.0, 0.0, -0.315], [1.538, 2.664, -0.315], [0.0, 8.879, 0.315], [1.538, 0.888, 0.315], [1.538, 6.215, 0.315], [-1.538, 6.215, 0.315], [3.076, 3.552, 0.315], [0.0, 3.552, 0.315], [0.0, 8.879, 2.203], [1.538, 0.888, 2.203], [1.538, 6.215, 2.203], [-1.538, 6.215, 2.203], [3.076, 3.552, 2.203], [0.0, 3.552, 2.203], [-1.538, 9.767, 2.826], [0.0, 1.776, 2.826], [0.0, 7.103, 2.826], [-3.076, 7.103, 2.826], [1.538, 4.44, 2.826], [-1.538, 4.44, 2.826], [-1.542, 9.771, 4.727], [-0.001, 1.774, 4.729], [0.003, 7.107, 4.72], [-3.077, 7.109, 4.724], [1.538, 4.433, 4.726], [-1.533, 4.439, 4.722], [-0.003, 8.886, 5.345], [1.536, 0.891, 5.36], [1.543, 6.211, 5.338], [-1.535, 6.219, 5.336], [3.076, 3.553, 5.363], [-0.0, 3.546, 5.361], [1.544, 6.197, 7.222], [-1.532, 6.227, 7.219], [-0.019, 8.89, 7.237], [0.002, 3.544, 7.265], [3.081, 3.553, 7.266], [1.538, 0.888, 7.265], [1.535, 7.985, 7.788], [0.001, 5.332, 7.834], [-1.538, 7.986, 7.858], [1.551, 2.67, 7.89], [3.069, 5.325, 7.898], [4.611, 2.667, 7.894], [1.516, 7.968, 9.633], [-0.044, 5.364, 9.722], [-1.535, 7.968, 9.783], [1.52, 2.632, 9.802], [-1.547, 2.722, 9.829], [0.052, 10.63, 9.822], [-1.573, 6.185, 10.368], [0.001, 3.575, 10.369], [-3.049, 8.876, 10.422], [1.497, 6.236, 10.441], [0.003, 8.845, 10.392], [3.104, 3.577, 10.494], [3.257, 3.553, 12.002], [-3.085, 5.551, 12.337], [0.83, 4.522, 12.4], [-2.154, 8.953, 12.83], [4.197, 2.97, 12.749], [-0.167, 6.785, 13.93], [-4.422, 7.567, 13.655], [-1.303, 6.384, 14.32], [1.376, 2.653, 14.546], [0.85, 3.528, 15.343], [3.489, 4.323, 15.158], [0.909, 8.871, 15.706], [2.335, 6.192, 16.795], [-0.235, 10.626, 17.04], [1.821, 1.817, 17.461], [-0.214, 5.255, 16.903], [1.778, 7.038, 17.599], [3.93, 3.505, 17.908], [-1.777, 7.337, 17.259], [0.843, 3.534, 19.092], [-1.614, 7.675, 18.521], [0.709, 9.192, 19.379], [2.921, 5.278, 19.451], [0.301, 4.498, 19.743], [-1.713, 8.161, 19.757], [4.357, 2.908, 21.101], [1.858, 7.163, 21.182], [-0.7, 6.287, 21.524], [1.786, 2.031, 21.496], [3.816, 3.845, 21.788], [1.418, 7.969, 22.093]]}}, {"contact_face": "(112)", "contact_strains_percent": [-4.7, -5.0], "area_angstrom2": 65.5, "formula": "C97La18Si70", "electron_barrier_eV": 2.42, "hole_barrier_eV": 0.72, "interface_energy_J_per_m2": 2.03, "rough_electron_barrier_at_the_opposite_face_eV": 1.61, "k_mesh": [6, 2, 1], "largest_force_eV_per_angstrom": 0.094, "relaxation_settled": true, "thickest_mixed_layer_angstrom": 0.0, "contact_atoms": 51, "contact_atoms_over_3.6_angstrom_from_the_semiconductors": 30, "structure_from_the_learned_potential": {"lattice_angstrom": [[4.614, 2.664, 0.0], [-6.152, 10.655, 0.0], [1.034, 0.385, 35.14]], "species": ["C", "C", "C", "La", "La", "La", "C", "C", "C", "C", "C", "C", "La", "La", "La", "Si", "C", "C", "C", "Si", "Si", "Si", "Si", "Si", "Si", "Si", "Si", "C", "C", "C", "C", "C", "C", "C", "C", "Si", "Si", "Si", "Si", "Si", "Si", "Si", "Si", "C", "C", "C", "C", "C", "C", "C", "C", "Si", "Si", "Si", "Si", "Si", "Si", "Si", "Si", "C", "C", "C", "C", "C", "C", "C", "C", "Si", "Si", "Si", "Si", "Si", "Si", "Si", "Si", "C", "C", "C", "C", "C", "C", "C", "C", "Si", "Si", "Si", "Si", "Si", "Si", "Si", "Si", "C", "C", "C", "C", "C", "C", "C", "C", "Si", "Si", "Si", "Si", "Si", "Si", "Si", "Si", "C", "C", "C", "C", "C", "C", "C", "C", "Si", "Si", "Si", "Si", "Si", "Si", "Si", "Si", "C", "C", "C", "C", "C", "C", "C", "C", "Si", "Si", "Si", "Si", "Si", "Si", "Si", "Si", "C", "C", "C", "C", "C", "C", "C", "C", "Si", "Si", "Si", "Si", "Si", "La", "La", "C", "C", "C", "La", "C", "C", "C", "La", "La", "La", "C", "C", "C", "C", "C", "C", "La", "La", "La", "C", "C", "C", "C", "C", "C", "La", "La", "La", "C", "C", "C"], "cartesian_positions_angstrom": [[0.466, 4.334, -15.951], [-3.55, 11.405, -15.973], [-1.524, 7.799, -15.946], [2.55, 6.042, -15.517], [0.557, 9.532, -15.539], [-1.488, 13.149, -15.529], [2.112, 1.584, -15.12], [0.023, 5.078, -14.992], [-1.95, 8.561, -14.993], [1.451, 7.862, -13.595], [-0.377, 11.233, -13.485], [3.481, 4.499, -13.466], [-2.914, 10.294, -13.371], [1.189, 3.152, -13.302], [-0.932, 6.658, -13.243], [4.488, 2.864, -12.669], [1.458, 7.91, -12.326], [-4.757, 8.273, -12.269], [3.295, 4.896, -12.232], [0.021, 5.273, -10.512], [-1.58, 8.049, -10.488], [1.528, 7.982, -10.444], [-4.628, 8.038, -10.394], [3.108, 5.27, -10.381], [-0.01, 0.029, -10.312], [-3.095, 10.669, -10.337], [1.555, 2.648, -10.316], [-1.535, 6.221, -9.881], [1.562, 6.199, -9.848], [0.002, 8.903, -9.84], [-0.008, 3.539, -9.756], [-3.094, 8.884, -9.744], [-1.538, 11.558, -9.733], [-4.619, 11.542, -9.677], [3.077, 3.551, -9.67], [-1.534, 6.22, -7.946], [1.54, 6.212, -7.919], [0.0, 8.886, -7.918], [-0.003, 3.553, -7.869], [-3.08, 8.879, -7.866], [-1.536, 11.549, -7.843], [3.077, 3.556, -7.809], [-4.614, 11.545, -7.814], [-0.0, 7.105, -7.309], [-1.546, 4.45, -7.285], [-3.07, 7.094, -7.282], [-1.533, 9.762, -7.262], [1.528, 4.452, -7.25], [-4.61, 9.763, -7.223], [0.001, 1.788, -7.216], [-3.071, 12.43, -7.215], [-3.073, 12.431, -5.33], [0.0, 1.784, -5.333], [-1.533, 9.763, -5.357], [-4.61, 9.764, -5.337], [-0.002, 7.104, -5.382], [-3.072, 7.098, -5.372], [1.532, 4.45, -5.351], [-1.543, 4.447, -5.372], [-1.536, 11.538, -4.716], [1.537, 0.888, -4.712], [0.004, 8.875, -4.735], [-3.07, 8.873, -4.726], [1.535, 6.224, -4.733], [-1.535, 6.218, -4.736], [3.071, 3.557, -4.717], [-0.006, 3.562, -4.722], [-1.538, 11.543, -2.832], [1.538, 0.888, -2.832], [0.0, 8.879, -2.832], [-3.076, 8.879, -2.832], [1.538, 6.215, -2.832], [-1.538, 6.215, -2.832], [3.076, 3.552, -2.832], [0.0, 3.552, -2.832], [0.0, 10.655, -2.209], [-3.076, 10.655, -2.209], [-3.076, 5.327, -2.209], [-1.538, 7.991, -2.209], [-1.538, 2.664, -2.209], [0.0, 5.327, -2.209], [0.0, 0.0, -2.209], [1.538, 2.664, -2.209], [0.0, 10.655, -0.315], [-3.076, 10.655, -0.315], [-3.076, 5.327, -0.315], [-1.538, 7.991, -0.315], [-1.538, 2.664, -0.315], [0.0, 5.327, -0.315], [0.0, 0.0, -0.315], [1.538, 2.664, -0.315], [-1.538, 11.543, 0.315], [1.538, 0.888, 0.315], [0.0, 8.879, 0.315], [-3.076, 8.879, 0.315], [1.538, 6.215, 0.315], [-1.538, 6.215, 0.315], [3.076, 3.552, 0.315], [0.0, 3.552, 0.315], [-1.538, 11.543, 2.203], [1.538, 0.888, 2.203], [0.0, 8.879, 2.203], [-3.076, 8.879, 2.203], [1.538, 6.215, 2.203], [-1.538, 6.215, 2.203], [3.076, 3.552, 2.203], [0.0, 3.552, 2.203], [-3.076, 12.431, 2.826], [0.0, 1.776, 2.826], [-1.538, 9.767, 2.826], [-4.614, 9.767, 2.826], [0.0, 7.103, 2.826], [-3.076, 7.103, 2.826], [1.538, 4.44, 2.826], [-1.538, 4.44, 2.826], [-3.083, 12.429, 4.723], [0.002, 1.783, 4.726], [-1.539, 9.76, 4.73], [-4.618, 9.766, 4.731], [0.005, 7.102, 4.732], [-3.071, 7.095, 4.729], [1.539, 4.454, 4.724], [-1.539, 4.436, 4.727], [-1.546, 11.539, 5.347], [1.531, 0.888, 5.369], [0.002, 8.882, 5.355], [-3.083, 8.87, 5.362], [1.536, 6.222, 5.358], [-1.53, 6.206, 5.35], [3.074, 3.55, 5.325], [0.012, 3.56, 5.353], [3.071, 3.613, 7.207], [-1.599, 11.515, 7.239], [0.047, 8.849, 7.262], [-0.016, 3.548, 7.256], [-1.565, 6.17, 7.254], [-3.095, 8.891, 7.267], [-4.601, 11.525, 7.279], [1.582, 6.252, 7.297], [-1.524, 7.966, 7.792], [-1.523, 2.67, 7.815], [4.58, 2.654, 7.838], [-0.043, 10.652, 7.872], [1.549, 2.678, 7.855], [-3.098, 10.635, 7.88], [-3.069, 5.338, 7.905], [0.024, 5.331, 7.888], [-1.476, 7.771, 9.623], [4.257, 2.57, 9.679], [1.846, 2.807, 9.71], [-0.327, 10.616, 9.735], [0.207, 5.532, 9.763], [-1.135, 2.796, 10.407], [-3.352, 10.368, 10.436], [-0.864, 9.127, 10.57], [-1.191, 11.926, 10.695], [1.172, 4.201, 10.711], [-3.093, 5.717, 10.758], [0.014, 1.755, 12.516], [-3.094, 7.74, 12.586], [-1.805, 4.118, 12.543], [2.769, 2.572, 12.75], [0.442, 5.685, 12.907], [-1.068, 9.807, 13.041], [-3.453, 8.65, 13.407], [0.588, 1.193, 13.495], [-2.029, 4.858, 13.56], [-0.211, 7.617, 14.624], [-2.174, 11.458, 14.65], [1.781, 4.044, 14.607], [-0.751, 3.061, 15.173], [-2.663, 6.718, 15.286], [-4.619, 10.3, 15.296], [-0.545, 8.445, 15.55], [-2.633, 12.108, 15.649], [1.343, 4.795, 15.559], [-1.638, 4.756, 16.959], [-3.604, 8.386, 17.044], [0.432, 1.323, 16.984], [2.481, 3.052, 17.441], [0.444, 6.514, 17.382], [-1.525, 10.118, 17.436], [-2.069, 5.558, 17.878], [-4.07, 9.182, 17.951], [-0.056, 2.091, 17.897]]}, "structure_relaxed_in_r2scan": {"lattice_angstrom": [[4.614, 2.664, 0.0], [-6.152, 10.655, 0.0], [1.12, 0.402, 35.24]], "species": ["C", "C", "C", "La", "La", "La", "C", "C", "C", "C", "C", "C", "La", "La", "La", "Si", "C", "C", "C", "Si", "Si", "Si", "Si", "Si", "Si", "Si", "Si", "C", "C", "C", "C", "C", "C", "C", "C", "Si", "Si", "Si", "Si", "Si", "Si", "Si", "Si", "C", "C", "C", "C", "C", "C", "C", "C", "Si", "Si", "Si", "Si", "Si", "Si", "Si", "Si", "C", "C", "C", "C", "C", "C", "C", "C", "Si", "Si", "Si", "Si", "Si", "Si", "Si", "Si", "C", "C", "C", "C", "C", "C", "C", "C", "Si", "Si", "Si", "Si", "Si", "Si", "Si", "Si", "C", "C", "C", "C", "C", "C", "C", "C", "Si", "Si", "Si", "Si", "Si", "Si", "Si", "Si", "C", "C", "C", "C", "C", "C", "C", "C", "Si", "Si", "Si", "Si", "Si", "Si", "Si", "Si", "C", "C", "C", "C", "C", "C", "C", "C", "Si", "Si", "Si", "Si", "Si", "Si", "Si", "Si", "C", "C", "C", "C", "C", "C", "C", "C", "Si", "Si", "Si", "Si", "Si", "La", "La", "C", "C", "C", "La", "C", "C", "C", "La", "La", "La", "C", "C", "C", "C", "C", "C", "La", "La", "La", "C", "C", "C", "C", "C", "C", "La", "La", "La", "C", "C", "C"], "cartesian_positions_angstrom": [[0.368, 4.361, -16.01], [-3.632, 11.391, -16.022], [-1.604, 7.81, -16.043], [2.476, 6.017, -15.537], [0.527, 9.459, -15.565], [-1.57, 13.134, -15.534], [2.023, 1.594, -15.196], [-0.052, 5.038, -15.001], [-1.963, 8.48, -15.001], [1.369, 7.801, -13.583], [-0.412, 11.13, -13.462], [3.381, 4.46, -13.461], [-2.975, 10.249, -13.407], [1.107, 3.092, -13.334], [-1.026, 6.585, -13.117], [4.304, 2.822, -12.63], [1.368, 7.835, -12.314], [-4.785, 8.168, -12.258], [3.184, 4.801, -12.212], [0.043, 5.268, -10.508], [-1.579, 8.092, -10.496], [1.522, 7.973, -10.433], [-4.613, 8.031, -10.373], [3.115, 5.263, -10.361], [0.012, 0.046, -10.287], [-3.074, 10.678, -10.396], [1.608, 2.66, -10.356], [-1.527, 6.23, -9.914], [1.572, 6.197, -9.83], [0.012, 8.904, -9.817], [0.014, 3.53, -9.774], [-3.095, 8.898, -9.735], [-1.523, 11.568, -9.741], [-4.593, 11.556, -9.704], [3.1, 3.556, -9.64], [-1.523, 6.228, -7.952], [1.556, 6.215, -7.908], [0.014, 8.891, -7.906], [0.014, 3.554, -7.873], [-3.073, 8.887, -7.863], [-1.524, 11.556, -7.848], [3.092, 3.559, -7.797], [-4.597, 11.553, -7.828], [0.011, 7.108, -7.307], [-1.529, 4.456, -7.286], [-3.057, 7.101, -7.275], [-1.523, 9.77, -7.261], [1.541, 4.455, -7.244], [-4.602, 9.774, -7.22], [0.018, 1.792, -7.211], [-3.059, 12.433, -7.212], [-3.066, 12.431, -5.329], [0.01, 1.787, -5.332], [-1.528, 9.767, -5.356], [-4.606, 9.769, -5.337], [0.004, 7.105, -5.38], [-3.064, 7.1, -5.369], [1.538, 4.452, -5.348], [-1.534, 4.451, -5.371], [-1.53, 11.54, -4.716], [1.544, 0.89, -4.71], [0.009, 8.878, -4.737], [-3.066, 8.876, -4.727], [1.542, 6.227, -4.735], [-1.529, 6.22, -4.735], [3.078, 3.559, -4.719], [0.0, 3.564, -4.722], [-1.538, 11.543, -2.832], [1.538, 0.888, -2.832], [0.0, 8.879, -2.832], [-3.076, 8.879, -2.832], [1.538, 6.215, -2.832], [-1.538, 6.215, -2.832], [3.076, 3.552, -2.832], [0.0, 3.552, -2.832], [0.0, 10.655, -2.209], [-3.076, 10.655, -2.209], [-3.076, 5.327, -2.209], [-1.538, 7.991, -2.209], [-1.538, 2.664, -2.209], [0.0, 5.327, -2.209], [0.0, 0.0, -2.209], [1.538, 2.664, -2.209], [0.0, 10.655, -0.315], [-3.076, 10.655, -0.315], [-3.076, 5.327, -0.315], [-1.538, 7.991, -0.315], [-1.538, 2.664, -0.315], [0.0, 5.327, -0.315], [0.0, 0.0, -0.315], [1.538, 2.664, -0.315], [-1.538, 11.543, 0.315], [1.538, 0.888, 0.315], [0.0, 8.879, 0.315], [-3.076, 8.879, 0.315], [1.538, 6.215, 0.315], [-1.538, 6.215, 0.315], [3.076, 3.552, 0.315], [0.0, 3.552, 0.315], [-1.538, 11.543, 2.203], [1.538, 0.888, 2.203], [0.0, 8.879, 2.203], [-3.076, 8.879, 2.203], [1.538, 6.215, 2.203], [-1.538, 6.215, 2.203], [3.076, 3.552, 2.203], [0.0, 3.552, 2.203], [-3.076, 12.431, 2.826], [0.0, 1.776, 2.826], [-1.538, 9.767, 2.826], [-4.614, 9.767, 2.826], [0.0, 7.103, 2.826], [-3.076, 7.103, 2.826], [1.538, 4.44, 2.826], [-1.538, 4.44, 2.826], [-3.082, 12.426, 4.717], [0.001, 1.78, 4.721], [-1.539, 9.758, 4.729], [-4.616, 9.764, 4.728], [0.004, 7.1, 4.729], [-3.072, 7.093, 4.727], [1.537, 4.45, 4.718], [-1.54, 4.435, 4.723], [-1.545, 11.538, 5.344], [1.532, 0.888, 5.363], [0.003, 8.88, 5.358], [-3.082, 8.868, 5.362], [1.535, 6.219, 5.353], [-1.531, 6.204, 5.353], [3.074, 3.545, 5.317], [0.01, 3.558, 5.347], [3.071, 3.61, 7.19], [-1.598, 11.52, 7.229], [0.043, 8.844, 7.26], [-0.02, 3.544, 7.243], [-1.564, 6.172, 7.253], [-3.091, 8.889, 7.26], [-4.6, 11.526, 7.266], [1.582, 6.241, 7.273], [-1.527, 7.967, 7.804], [-1.528, 2.66, 7.817], [4.583, 2.657, 7.82], [-0.044, 10.654, 7.87], [1.549, 2.678, 7.846], [-3.094, 10.635, 7.893], [-3.069, 5.326, 7.92], [0.018, 5.325, 7.878], [-1.514, 7.787, 9.63], [4.282, 2.634, 9.663], [1.869, 2.835, 9.685], [-0.402, 10.614, 9.695], [0.331, 5.602, 9.716], [-1.083, 2.854, 10.392], [-3.372, 10.396, 10.451], [-0.852, 9.131, 10.593], [-1.263, 11.902, 10.636], [1.215, 4.254, 10.684], [-3.094, 5.727, 10.788], [0.04, 1.74, 12.468], [-3.118, 7.746, 12.655], [-1.728, 4.186, 12.556], [2.722, 2.647, 12.762], [0.486, 5.788, 12.932], [-1.116, 9.765, 13.092], [-3.537, 8.63, 13.475], [0.604, 1.121, 13.42], [-1.978, 4.899, 13.584], [-0.195, 7.635, 14.671], [-2.199, 11.446, 14.672], [1.741, 4.095, 14.613], [-0.733, 3.08, 15.199], [-2.656, 6.698, 15.347], [-4.639, 10.307, 15.299], [-0.574, 8.473, 15.584], [-2.642, 12.118, 15.669], [1.354, 4.827, 15.615], [-1.609, 4.725, 17.005], [-3.606, 8.387, 17.112], [0.434, 1.319, 17.046], [2.482, 3.066, 17.458], [0.461, 6.519, 17.393], [-1.518, 10.108, 17.461], [-2.038, 5.541, 17.915], [-4.065, 9.178, 18.024], [-0.025, 2.075, 17.984]]}}], "notes_on_the_results": {"notes": ["the search could add or remove atoms at the chemical potentials given, as if from a reservoir, and the interface energy includes what that gained; had the two crystals been their only source, with pure elements left over, the same cells would give 2.07 J/m², or less if those elements reacted in turn"]}, "run_times": ["structure search with the learned potential PET-MAD, 4 runs (97 to 222 atoms): 342 to 955 s each on 16 vCPUs (AMD EPYC, Intel Xeon).", "r²SCAN relaxation in our DFT code, 3 runs (151 to 222 atoms): 271 to 445 s each on 16 vCPUs (AMD EPYC, Intel Xeon).", "r²SCAN single point in our DFT code (222 atoms): 557 s on 16 vCPUs (AMD EPYC).", "r²SCAN single point in our DFT code, 2 runs (151 to 185 atoms): 112 to 136 s each on 16 vCPUs (AMD EPYC)."]}